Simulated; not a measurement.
{"step": "Si–H + HF → Si–F + H₂", "site": "a dangling bond on Si, backed by three Si (a model of the Pb1 centre)", "place": "0.6 Å into the Si from interface 2, Si(001) under SiO₂", "stack": "SiO₂ on Si(001)", "series": ["a molecule that takes the H off one passivated site (at H136, a dangling bond on Si, backed by three Si (a model of the Pb1 centre)) in a stack of SiO₂ on Si(001), by the molecule", "the step X–H + HF → X–F + H₂ (X is the site's own atom), at the dangling bonds in a stack of SiO₂ on Si(001)"], "model": "The clean cell has 258 atoms and is 12.2 × 12.2 Å in the plane. It repeats 18 Å of Si and 12 Å of amorphous SiO₂, with no vacuum. In the plane the Si has r²SCAN's lattice constant (a = 5.444 Å). The film is one small, fully bonded network of about 2.3 g/cm³, which stands in for the glass. The channel's atoms with one, two and three bonds to O number 2, 6 and 2 at interface 1, and 4, 5 and 2 at interface 2. The cell is one of 48 networks that were annealed by switching bonds under a model of springs, with six H atoms on chosen sorts of site. The learned potential PET-MAD relaxed the lowest, and r²SCAN chose among eight for a low energy, a clean gap, a small field in the channel and a usual density. The cell was aged until 47 anneals and pushes with PET-MAD proposed nothing that r²SCAN put 0.01 eV lower. r²SCAN then relaxed its atoms and its period. A real interface has many local structures, and this is only one.", "method": "Plane-wave PAW DFT in our DFT code, with waves that fade out about a cutoff of 510 eV and end at 561, the one k-point (¼, ¼, ¼) and 0.01 eV of Gaussian smearing. A model of springs sketched routes for this step, with its possible partners and the sides from which they meet. A learned potential followed those, and proposed 2 routes. The meta-GGA r²SCAN took a single point at each one's top, and relaxed the ends of each, with all atoms free in a fixed lattice. It ran a climbing-image nudged elastic band of five inner images on 2 of them, and the one with about the lowest top is given, with a preference for the named bonds and for low ends. The screened hybrid HSE06 then relaxed that route's ends and band again. The values in the double range-separated hybrid HISS are single points on HSE06's structures. The values in r²SCAN+rVV10 and the GGA RPBE are single points on r²SCAN's structures. The periodic images of each stage's fitted dipole are removed by this study's own model of layered dielectrics. Every functional's start, top and end were solved with a search for lower electronic states. This is one step at one site of one model, and another mechanism can be lower. The energies have no vibrations, tunnelling or temperature.", "known_errors": "Against 10 measured activation energies of H₂'s reaction with dangling bonds and of the H's loss, with zero-point terms, HSE06 was 0.35 eV off on average (16% of their size). That missed our marks, but beat predicting no change between like cases. The others' mean misses were: HISS 0.36 eV (17%), r²SCAN 0.39 eV (18%). At the Si and Ge of a channel, its barriers counted from H₂ in the gas were on average 0.33 eV too low (21%), and its energies to free an H atom 0.48 eV too high (18%). Some of the measured barriers count from H₂ dissolved in the oxide, which could move that first error by 0.1 eV (6%) either way. Those are all in Si, SiGe, SiC or SiO₂, and no other material's, passivant's or step's energy was checked. In 162 cases drawn at random, a wider search from another seed found a top over 0.1 eV lower in r²SCAN for 11, by up to 1.05 eV (65% of its barrier). In 124 cases, VASP's r²SCAN barrier on the same structures differed by 0.01 eV on average (0.9%). A site alone was relaxed once from the clean stack's structure, with no search for lower forms. ", "notes": ["In r²SCAN another route's end, with the products placed otherwise, lies 0.17 eV under this one's, so the barrier from there is that much higher."], "conventions": "The reaction energy is the end's less the start's. Each is this route's own local minimum, with the reactants or the products side by side, and their lowest form can lie well under it. Atoms keep their numbers in the clean stack, but for added ones and the site's own H, which follow those, and z runs across the layers. Each near atom is given in one periodic image, so a bond may cross the cell's edge. An IAO charge is an atom's charge in our DFT code's intrinsic atomic orbitals.", "bonds_in_HSE06": {"broken": ["Si7–H259", "F260–H261"], "formed": ["Si7–F260", "H259–H261"]}, "barrier_eV": {"HSE06": 1.62, "HISS": 1.76, "r²SCAN": 1.53, "r²SCAN+rVV10": 1.52, "RPBE": 1.39}, "reverse_barrier_eV": {"HSE06": 1.96, "HISS": 2.14, "r²SCAN": 1.95, "r²SCAN+rVV10": 1.94, "RPBE": 1.75}, "reaction_energy_eV": {"HSE06": -0.34, "HISS": -0.38, "r²SCAN": -0.43, "r²SCAN+rVV10": -0.42, "RPBE": -0.35}, "eV over the neutral passivated site alone and HF in the gas": {"start": {"HSE06": 0.03, "HISS": -0.01, "r²SCAN": -0.15, "r²SCAN+rVV10": -0.3, "RPBE": 0.37}, "top": {"HSE06": 1.66, "HISS": 1.75, "r²SCAN": 1.38, "r²SCAN+rVV10": 1.23, "RPBE": 1.76}, "end": {"HSE06": -0.3, "HISS": -0.39, "r²SCAN": -0.57, "r²SCAN+rVV10": -0.72, "RPBE": 0.02}}, "eV over the neutral passivated site alone and H₂ in the gas": {"start": {"HSE06": 0.76, "HISS": 0.76, "r²SCAN": 0.78, "r²SCAN+rVV10": 0.68, "RPBE": 1.08}, "top": {"HSE06": 2.38, "HISS": 2.52, "r²SCAN": 2.31, "r²SCAN+rVV10": 2.2, "RPBE": 2.47}, "end": {"HSE06": 0.43, "HISS": 0.38, "r²SCAN": 0.36, "r²SCAN+rVV10": 0.26, "RPBE": 0.72}}, "reaction_energy_between_the_separated_parts_eV": {"HSE06": -0.73, "HISS": -0.77, "r²SCAN": -0.93, "r²SCAN+rVV10": -0.98, "RPBE": -0.71}, "agreement_of_the_functionals": {"spread_of_the_barrier": "0.37 eV, or 23% of HSE06's barrier", "all_give_the_reaction_energy_one_sign": true}, "paths": {"HSE06": {"distance_along_it_angstrom": [0.0, 1.09, 3.17, 4.64, 4.87, 6.81, 7.07], "uncorrected_energy_eV": [0.0, 0.14, 1.62, 0.1, 0.03, -0.33, -0.34], "lengths_angstrom": {"Si7–H259": [1.48, 1.49, 1.66, 2.54, 2.65, 3.34, 3.36], "Si7–F260": [3.36, 3.3, 2.03, 1.63, 1.62, 1.61, 1.61], "H259–H261": [2.55, 1.8, 0.97, 0.74, 0.74, 0.74, 0.74], "F260–H261": [0.94, 0.93, 1.19, 2.01, 2.04, 2.16, 2.1]}}, "r²SCAN": {"distance_along_it_angstrom": [0.0, 1.11, 2.2, 3.31, 4.49, 5.94, 7.18], "uncorrected_energy_eV": [0.0, 0.13, 0.34, 1.53, 0.17, -0.29, -0.43], "lengths_angstrom": {"Si7–H259": [1.48, 1.49, 1.5, 1.66, 2.38, 2.82, 3.41], "Si7–F260": [3.35, 3.28, 2.99, 2.06, 1.64, 1.62, 1.62], "H259–H261": [2.53, 1.72, 1.42, 0.97, 0.74, 0.74, 0.74], "F260–H261": [0.94, 0.93, 0.95, 1.2, 1.93, 2.35, 2.11]}}}, "hydrogen's_vibrations_in_r²SCAN": {"moving_atoms_with_all_others_held": ["H259", "H261"], "harmonic_modes_per_cm": {"start": [629, 649, 652, 721, 2205, 3469], "top": ["893i", 462, 1044, 1127, 1679, 2026], "end": ["63i", 240, 389, 431, 644, 4453]}, "zero_point_energy_to_add_eV": {"barrier": {"H": -0.123, "D": -0.087}, "reverse_barrier": {"H": 0.011, "D": 0.008}, "reaction_energy": {"H": -0.134, "D": -0.095}}}, "rates": {"about": "Estimates as (kT/h) exp(−barrier/kT), with any zero-point term above, and with no entropy or tunnelling. They are for atoms that already lie as at that end, so the supply of a reactant isn't in them. A barrier under 0.15 eV has none, nor has a path with no top between its ends, or an end that is held or that lies over a dip. The isotope ratio is from the harmonic partition functions of the modes above. An error of 0.1 eV is a factor of 18 at 125 °C, and of 6 at 400 °C.", "forward at 125 °C": {"log10_per_second": {"HSE06": -6.0, "HISS": -7.8, "r²SCAN": -4.9, "r²SCAN+rVV10": -4.8, "RPBE": -3.1}, "spread_in_decades": 4.7, "rate_over_that_with_D_for_every_moving_H": 3.4}, "forward at 400 °C": {"log10_per_second": {"HSE06": 1.9, "HISS": 0.9, "r²SCAN": 2.6, "r²SCAN+rVV10": 2.7, "RPBE": 3.7}, "spread_in_decades": 2.8, "rate_over_that_with_D_for_every_moving_H": 2.3}, "reverse at 125 °C": {"log10_per_second": {"HSE06": -12.0, "HISS": -14.3, "r²SCAN": -11.9, "r²SCAN+rVV10": -11.8, "RPBE": -9.4}, "spread_in_decades": 4.9, "rate_over_that_with_D_for_every_moving_H": 2.0}, "reverse at 400 °C": {"log10_per_second": {"HSE06": -1.6, "HISS": -3.0, "r²SCAN": -1.5, "r²SCAN+rVV10": -1.5, "RPBE": 0.0}, "spread_in_decades": 3.0, "rate_over_that_with_D_for_every_moving_H": 2.0}}, "electrons_in_HSE06": {"gap of Si, eV": 1.13, "start": {"iao_charges": {"H259": -0.04, "F260": -0.51, "H261": 0.46, "Si7": -0.01}}, "top": {"iao_charges": {"H259": -0.11, "F260": -0.54, "H261": 0.32, "Si7": 0.29}}, "end": {"iao_charges": {"H259": -0.03, "F260": -0.54, "H261": 0.03, "Si7": 0.52}}}, "ends_in_HSE06": {"start": [{"atom": "H259", "bonds_angstrom": {"Si7": 1.479}}, {"atom": "F260", "bonds_angstrom": {"H261": 0.938}}, {"atom": "H261", "bonds_angstrom": {"F260": 0.938}}, {"atom": "Si7", "bonds_angstrom": {"H259": 1.479, "Si17": 2.352, "Si16": 2.358, "Si8": 2.404}, "bond_angles_degrees": [108.1, 108.3, 108.7, 110.0, 110.4, 111.3]}], "end": [{"atom": "H259", "bonds_angstrom": {"H261": 0.74}}, {"atom": "F260", "bonds_angstrom": {"Si7": 1.613}}, {"atom": "H261", "bonds_angstrom": {"H259": 0.74}}, {"atom": "Si7", "bonds_angstrom": {"F260": 1.613, "Si17": 2.337, "Si16": 2.378, "Si8": 2.412}, "bond_angles_degrees": [104.5, 108.5, 109.4, 109.7, 110.6, 114.1]}]}, "near_atoms_in_HSE06_angstrom": {"start": {"H261": [-0.13, 2.2, -0.91], "H259": [0.19, 0.03, 0.38], "F260": [-0.98, 1.86, -0.67], "Si7": [0.94, 0.32, 1.62], "O191": [1.57, 0.42, -2.01], "O215": [-1.12, -1.31, -2.0], "O204": [-2.94, -0.94, -0.04], "O209": [2.26, -1.87, -0.83], "Si143": [-2.64, -0.87, -1.63], "O205": [1.36, 2.86, -1.09], "Si160": [2.41, 1.75, -1.66], "Si8": [3.17, 1.04, 1.09], "Si16": [1.01, -1.65, 2.92], "O240": [-2.78, 0.6, -2.25], "Si17": [-0.1, 2.02, 2.87], "O235": [3.43, 1.42, -0.47], "Si6": [1.25, -3.6, 1.64], "Si2": [-3.76, -1.26, 1.35], "O185": [-0.24, -4.14, 1.07], "Si4": [-0.92, 3.87, 1.66], "O257": [-2.43, 3.4, 1.23], "O135": [4.24, -0.11, 1.45], "O217": [0.0, 4.43, 0.4], "Si174": [1.39, 4.36, -0.43], "Si147": [-2.88, 1.92, -3.15], "O134": [3.67, 2.27, 1.99], "Si14": [-2.69, -2.87, 2.76], "O242": [-3.05, 3.21, -2.17], "Si5": [-1.73, -4.67, 1.58], "O178": [-2.75, -5.18, 0.4]}, "top, those over 0.1 Å from the start": {"H261": [0.0, 0.0, 0.0], "H259": [0.65, -0.67, 0.28], "F260": [-0.56, 1.01, 0.27], "Si7": [0.85, 0.35, 1.58], "O240": [-2.65, 0.65, -2.16], "O134": [3.58, 2.27, 1.96]}, "end, those over 0.1 Å from the start": {"H261": [-0.51, -1.69, 0.18], "H259": [-0.77, -2.28, 0.54], "F260": [0.05, 0.34, 0.31], "O240": [-2.67, 0.68, -2.16], "O185": [-0.2, -4.3, 1.12], "O257": [-2.39, 3.31, 1.2]}}, "other_routes_in_r²SCAN": ["Its top lies 0.03 eV under the given one's."], "run_times": ["r²SCAN relaxation in our DFT code (258 atoms): 66 s on 16 vCPUs (AMD EPYC).", "r²SCAN single point with a search for lower states in our DFT code, 5 runs (258 to 260 atoms): 111 to 263 s each on 16 vCPUs (AMD EPYC, Intel Xeon).", "sketches of the reaction's routes from a model of springs: 3 s on 2 vCPUs (AMD EPYC).", "searches for saddles and their ends with a learned potential, and not DFT (260 atoms): 175 s on one shared H100.", "r²SCAN single point in our DFT code, 2 runs (260 atoms): 33 to 36 s each on 16 vCPUs (AMD EPYC).", "r²SCAN relaxation of a reaction's end in our DFT code, 5 runs (258 to 260 atoms): 69 to 140 s each on 16 vCPUs (AMD EPYC, Intel Xeon).", "r²SCAN elastic band in our DFT code, 2 runs (260 atoms): 1,898 to 1,970 s each on 16 vCPUs (Intel Xeon).", "HSE06 relaxation in our DFT code (258 atoms): 20 s on one H100.", "HSE06 single point with a search for lower states in our DFT code (258 atoms): 34 s on one H200.", "HSE06 relaxation of a reaction's end in our DFT code (260 atoms): 345 s on 16 vCPUs (Intel Xeon).", "HSE06 relaxation of a reaction's end in our DFT code, 2 runs (258 to 260 atoms): 15 to 16 s each on one H100.", "HSE06 elastic band in our DFT code (260 atoms): 3,143 s on 32 vCPUs (AMD EPYC).", "HSE06 single point with a search for lower states in our DFT code, 4 runs (258 to 260 atoms): 35 to 36 s each on one H100.", "HISS single point with a search for lower states in our DFT code, 4 runs (258 to 260 atoms): 50 to 51 s each on one H100.", "HISS single point with a search for lower states in our DFT code (258 atoms): 60 s on one H200.", "RPBE single point with a search for lower states in our DFT code, 5 runs (258 to 260 atoms): 65 to 125 s each on 16 vCPUs (AMD EPYC, Intel Xeon).", "r²SCAN+rVV10 single point with a search for lower states in our DFT code, 5 runs (258 to 260 atoms): 100 to 162 s each on 16 vCPUs (AMD EPYC, Intel Xeon).", "r²SCAN displacements of hydrogen in our DFT code, 3 runs (260 atoms): 267 to 486 s each on 16 vCPUs (AMD EPYC, Intel Xeon)."]}